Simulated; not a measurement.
{"formula": "CH6Cl3PZn", "space_group": "P1", "property": "orbital make-up of the electronic states", "method": {"name": "r²SCAN+rVV10, with Löwdin's projections of the states", "program": "our DFT code", "known_error": "In our tests on 61 crystals, our DFT code and VASP agreed within 0.05 eV on a centre and 1 point on a share nine times in ten, but another choice of orbitals often changes a share by 10 to 60% of itself, and typically moves a centre by 0.1 eV, or by 0.3 for an early metal's d and 0.7 for a metal's p."}, "notes": ["Our DFT code projects the states on free atoms' orbitals, made orthogonal by Löwdin's method, and our own script averages over energy, so counts and shares are approximate.", "A shell's centre is the mean energy of the middle 80% of its filled states, over all its element's atoms, and its marks are the means around their 10% and 90% points. Its count includes its share of the bonds, so a formally empty shell has one too.", "In our tests against measurement (in arXiv:1505.05245 and arXiv:2007.11150), r²SCAN put the d states of Zn and Cd 1.6 to 3.2 eV too high.", "Energies are from the valence-band top, and states are counted down to −12 eV, or −17 for Zn 3d, C 2p, P 3p and Cl 3p. A shell may have gaps between its marks, so its centre is a mean and needn't be a level. Weight in a distant band can pull a mark far out, and the centre too.", "The shares of the highest filled and the lowest empty state are means over any states that are degenerate with them. Those within 0.3 eV can differ, since a flatter band nearby can outweigh that state.", "The remaining notes are on the crystal's structure and ground state.", "The gap in r²SCAN+rVV10 is typically 20 to 30% too narrow, by our tests."], "caution": "Some of these results are doubtful; see the notes after them.", "values": {"filled_shells": {"Zn 3d": {"electrons_per_atom": 10.0, "centre_eV": -5.0, "lower_mark_eV": -5.4, "upper_mark_eV": -3.6}, "C 2p": {"electrons_per_atom": 3.6, "centre_eV": -4.4, "lower_mark_eV": null, "upper_mark_eV": -3.4}, "P 3p": {"electrons_per_atom": 2.9, "centre_eV": null, "lower_mark_eV": null, "upper_mark_eV": -3.2}, "H 1s": {"electrons_per_atom": 0.7, "centre_eV": -5.13, "lower_mark_eV": -10.0, "upper_mark_eV": -3.6}, "Cl 3p": {"electrons_per_atom": 5.7, "centre_eV": -1.33, "lower_mark_eV": -3.8, "upper_mark_eV": -0.4}}, "shares_within_0.3_eV_of_the_valence_band_top_percent": {"Cl 3p": 94, "Zn 3d": 4, "P 3p": 1, "the rest": 1}, "shares_within_0.3_eV_of_the_conduction_band_bottom_percent": {"Cl 3p": 15, "H 1s": 12, "P 3p": 5, "C 2p": 2, "the rest": 66}, "shares_of_the_highest_filled_state_percent": {"Cl 3p": 95, "Zn 3d": 4, "P 3p": 1}, "shares_of_the_lowest_empty_state_percent": {"H 1s": 14, "Cl 3p": 13, "P 3p": 4, "C 2p": 1, "the rest": 67}}, "structure": {"cell": {"a": 6.749, "b": 7.333, "c": 14.324, "alpha": 91.42, "beta": 95.94, "gamma": 94.81}, "sites": [["Zn", "1a", 0, 0, 0], ["Zn", "1a", -0.1526, 0.4617, 0.5591], ["Zn", "1a", 0.3457, 0.5853, 0.5062], ["Zn", "1a", 0.4686, 0.7829, 0.0536], ["C", "1a", 0.144, 0.371, 0.2284], ["C", "1a", 0.3728, 1.2896, 0.7291], ["C", "1a", 0.9035, 0.4394, 0.824], ["C", "1a", 0.828, 0.9069, 0.3097], ["P", "1a", 0.3678, 0.2584, 0.2488], ["P", "1a", 0.3748, 1.0696, 0.7792], ["P", "1a", 0.8237, 0.4843, 0.9369], ["P", "1a", 0.8265, 0.9857, 0.4285], ["H", "1a", -0.0396, 0.8329, 0.3047], ["H", "1a", 0.0325, 0.2823, 0.1842], ["H", "1a", 0.0024, 0.0976, 0.4559], ["H", "1a", 0.1786, 0.4971, 0.1924], ["H", "1a", 0.0521, 0.5081, 0.8216], ["H", "1a", 0.3332, 0.0932, 0.2942], ["H", "1a", 0.2473, 0.2869, 0.6744], ["H", "1a", 0.1838, 0.0049, 0.8008], ["H", "1a", 0.5199, 0.3652, 0.3045], ["H", "1a", 0.4402, 0.9422, 0.7174], ["H", "1a", 0.4386, 0.214, 0.1634], ["H", "1a", 0.5115, 0.3202, 0.6976], ["H", "1a", 0.5075, 1.0748, 0.8609], ["H", "1a", 0.6532, 0.5812, 0.9266], ["H", "1a", 0.356, 0.3923, 0.7835], ["H", "1a", 0.766, 0.3219, 0.9798], ["H", "1a", 0.6625, 0.0858, 0.4387], ["H", "1a", 0.6947, 0.815, 0.2886], ["H", "1a", 0.8004, 0.4962, 0.7711], ["H", "1a", 0.9059, 0.2926, 0.8117], ["H", "1a", 0.8159, 0.8394, 0.4888], ["H", "1a", 0.9696, 0.5813, 0.9995], ["H", "1a", 0.8324, 1.0242, 0.2643], ["H", "1a", 1.0902, 0.4031, 0.2956], ["Cl", "1a", -0.1764, 0.4662, 0.4029], ["Cl", "1a", 0.2032, 0.2526, 0.9887], ["Cl", "1a", 0.1743, 0.8445, 0.1174], ["Cl", "1a", 0.3554, 0.7182, 0.9037], ["Cl", "1a", 0.6271, 0.6554, 0.6147], ["Cl", "1a", 0.3436, 0.7688, 0.3853], ["Cl", "1a", 0.3269, 0.2838, 0.4763], ["Cl", "1a", 0.6238, 0.5706, 0.1318], ["Cl", "1a", 0.7014, 0.043, 0.0713], ["Cl", "1a", 0.8714, 0.8919, 0.859], ["Cl", "1a", 1.1266, 0.6591, 0.6131], ["Cl", "1a", 0.841, 0.1907, 0.6253]], "relaxed_in": "r²SCAN+rVV10", "starting_structure": "a calculated one from the Alexandria database"}, "ground_state": {"method": "r²SCAN+rVV10", "program": "our DFT code", "energy_above_hull_meV_per_atom": 0, "magnetic_order": "none"}, "notes_on_the_results": {"notes": ["Part of P 3p lies far down, among the s bands, which pull its lower mark down to −7.6 eV, and can pull its centre too, which comes out at −4.90 eV, so neither is given as a value.", "Part of C 2p lies far down, among the s bands, which pull its lower mark down to −6.4 eV, so that isn't given as a value.", "The rest of the states lies in shells that aren't named, such as most elements' outer s, or in no orbital, as between the atoms. At the conduction-band bottom it is so large that the named shells are a poor description. Most metals' empty p shells aren't projected on, so their neighbours' counts and shares take in part of that weight.", "The remaining notes are on the crystal's structure and ground state.", "The crystal's relaxation moved far from the starting structure."]}, "run_times": {"this_property": ["Our DFT code, r²SCAN+rVV10 single point with density of states (48 atoms, 48 k-points, 288-point k-mesh for the density of states): 7.3 min on 16 vCPUs (Intel Xeon)."]}}